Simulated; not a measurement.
{"formula": "Al2V2O7", "space_group": "C2/c", "property": "relaxed structure and formation energy", "method": {"name": "r²SCAN+U (U = 1 eV on V)", "program": "dft", "known_error": "On oxides and halides with a U in our tests, it missed measured formation enthalpies by 0.03 eV per atom and volumes by 1% on average. Its competing phases and elements may have used one too. Put on one zero, their energies agreed within 0.13 meV per atom in nine of ten, but about one magnetic run in fifty ended in another state."}, "notes": ["A learned potential took the relaxation's first steps, and DFT finished it. No distortion of lower symmetry was looked for, except any that an order of spins or orbitals brings, so the crystal may be unstable against one.", "The hull is built from a list of measured and predicted phases of these elements, in the same method. Most of those were relaxed by a learned potential and then loosely by DFT, which in a few left the potential's cell as it was.", "The energies of the metals with a U, and of O₂, F₂ and Cl₂, each have a shift that is fitted to measured formation enthalpies.", "A label such as O1 counts that element's sites, in the structure's order.", "The formation energy is relative to fcc Al, V's fitted energy and O₂'s fitted energy.", "Our list of phases has no other structure of this formula, so none was compared.", "In our tests on six oxides and oxyhalides of Ti or V with one d electron, the gap in r²SCAN with a U was 0.1 to 0.7 eV too narrow in three, but about 0.8 too wide in the three whose measured gaps are only 0.1 to 0.2 eV.", "r²SCAN+U can choose the wrong magnetic order, or give one to a crystal that really has none.", "A U can give moments to a compound with one d electron that really has none, as it does the metal SrVO₃, and VO₂, whose ions really pair."], "caution": "Some of these results are doubtful; see the notes after them.", "values": {"formation_energy_eV_per_atom": -2.805, "energy_above_hull_meV_per_atom": 80, "band_gap_eV": 0.95, "gap_is_direct": false, "least_direct_gap_eV": 1.02, "density_g_per_cm3": 3.54, "volume_Å3_per_atom": 11.41, "magnetic_order": "ferromagnetic", "kind_of_order_is_decided_in_this_method": false, "net_moment_μB_per_formula_unit": 2.0, "dimensions_of_bonding": 3, "is_polar": false, "nearest_neighbours_Å": {"V–O": 1.71, "Al–O": 1.77}, "neighbours": {"Al": "5 O at 1.77 to 1.96 Å [AlO₅ trigonal bipyramid]", "V": "5 O (4 at 1.71 to 1.91 and 1 at 2.35 Å) [distorted VO₅ trigonal bipyramid]", "O1": "2 V at 1.77 Å (162° apart)", "O2": "2 Al at 1.83 and 1.96 Å and 2 V at 1.91 and 2.35 Å", "O3": "1 V at 1.71 Å and 1 Al at 1.77 Å (V–O–Al 143°)", "O4": "2 Al at 1.83 and 1.85 Å and 1 V at 1.85 Å"}, "shortest_distances_of_other_pairs_Å": {"Al–Al": 2.8, "Al–V": 3.05, "V–V": 3.29}, "lowest_mixture_of_other_formulas": [{"formula": "VO2", "space_group": "Pbca", "share_of_atoms": 0.545, "formation_energy_eV_per_atom": -2.459, "structure_is_from": "the Materials Project"}, {"formula": "Al2O3", "space_group": "R-3c", "share_of_atoms": 0.455, "formation_energy_eV_per_atom": -3.397, "structure_is_from": "the Materials Project"}], "energy_above_that_mixture_meV_per_atom": 80}, "structure": {"cell": {"a": 6.485, "b": 8.013, "c": 10.089, "beta": 106.77}, "sites": [["Al", "8f", 0.0521, 0.1713, 0.4861], ["V", "8f", 0.2353, 0.4753, 0.1984], ["O", "4e", 0, 0.5093, 0.25], ["O", "8f", 0.0496, 0.0282, 0.6267], ["O", "8f", 0.1686, 0.2943, 0.1059], ["O", "8f", 0.2243, 0.3368, 0.5905]], "relaxed_in": "r²SCAN+U (U = 1 eV on V)", "before_relaxation": {"source": "a calculated one from the Alexandria database", "space_group": "C2/c", "cell": {"a": 6.582, "b": 8.124, "c": 10.242, "beta": 106.64}, "sites": [["Al", "8f", 0.0539, 0.1711, 0.487], ["V", "8f", 0.2367, 0.474, 0.1975], ["O", "4e", 0, 0.5121, 0.25], ["O", "8f", 0.047, 0.029, 0.6262], ["O", "8f", 0.1648, 0.2932, 0.1042], ["O", "8f", 0.2254, 0.3361, 0.5902]]}}, "notes_on_the_results": {"notes": ["Another state ties with parallel spins, which are shown by convention.", "The magnetic order is undecided, since the lowest states are too close to rank with confidence.", "The gap depends on the order: in r²SCAN+U and on the same k-points, another state, with opposed spins and no net moment, has a gap that is 0.19 eV wider.", "Occupations of the d shells' natural orbitals, out of 1 for each spin, with U = 1 eV on V: V, majority 0.91, 0.39, 0.32, 0.28, 0.25 and minority 0.28, 0.25, 0.23, 0.17, 0.12.", "The electrons with a U may settle in several states, and this is the lowest that a search found in this cell.", "The band gap is indirect, from the zone-boundary point k = (0, 1, 0) to a point near k = (0, 0.42, 0). Both edges of the gap belong to the majority spin. The least direct gap within one spin lies at a point near k = (0, 0.72, 0). Here k is in the reciprocal axes of the conventional cell."]}, "run_times": {"relaxation_and_ground_state": ["The learned potential PET-OMat, first guess at the structure, which DFT may not use (22 atoms): 11 s on 4 vCPUs (Intel Xeon).", "r²SCAN+U single point, 5 runs (22 atoms): from 7 s (24 k-points, spin-polarised, light settings) to 20 s (45 k-points, spin-polarised) on 4 vCPUs, summing to 66 s.", "r²SCAN+U single point, 21 runs (spin-polarised): from 6 s (22 atoms, 96 k-points, light settings) to 60 s (44 atoms, 90 k-points) on 16 vCPUs, summing to 6.6 min.", "r²SCAN+U search for the lowest filling of the orbitals, 2 runs (22 atoms, 12 k-points, spin-polarised, light settings): 10 to 28 s each on 4 vCPUs.", "r²SCAN+U relaxation, 2 runs (22 atoms, spin-polarised, 7 steps): 22 s (75 k-points) and 22 s (45 k-points) on 16 vCPUs (AMD EPYC).", "r²SCAN+U single point with band energies, 2 runs (22 atoms, 180 k-points, spin-polarised): 23 s (bands at 152 k-points) and 35 s (bands at 37 k-points) on 16 vCPUs.", "Together these used 2.3 vCPU-hours."]}}